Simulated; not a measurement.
{"formula": "Sc2Rh2Ga", "space_group": "Immm", "property": "electric field gradients and quadrupole couplings", "method": {"name": "r²SCAN", "program": "dft", "known_error": "In our tests on 74 crystals, 83 quadrupole couplings of various elements lay typically 10% from the measured ones, and within 25% four times in five, though small ones can be far off."}, "notes": ["The gradients are for atoms at rest. Vzz is the tensor's principal value of largest size. A coupling is the size of eQVzz/h, for the isotope's tabulated quadrupole moment Q (Stone, IAEA, INDC(NDS)-0833, 2021)."], "caution": "Some of these results are doubtful; see the notes after them.", "values": {"sites": {"Sc": {"Vzz_1e21_V_per_m2": -2.84, "asymmetry": 0.15, "isotope": "45Sc", "quadrupole_coupling_size_MHz": 15.1, "highest_NQR_line_MHz": 3.23}, "Rh": {"Vzz_1e21_V_per_m2": -15.1, "asymmetry": 0.94}, "Ga": {"Vzz_1e21_V_per_m2": 13.9, "asymmetry": 0.65, "Vzz_axis": "along c", "isotope": "69Ga", "quadrupole_coupling_size_MHz": 57.4, "highest_NQR_line_MHz": 30.6}}}, "structure": {"cell": {"a": 4.068, "b": 5.616, "c": 7.634}, "sites": [["Sc", "4i", 0, 0, 0.2987], ["Rh", "4g", 0, 0.2621, 0], ["Ga", "2b", 0, 0.5, 0.5]], "relaxed_in": "r²SCAN", "starting_structure": "a calculated one from the Alexandria database"}, "ground_state": {"method": "r²SCAN", "program": "dft", "energy_above_hull_meV_per_atom": 71, "magnetic_order": "none"}, "notes_on_the_results": {"notes": ["By Löwdin's projections, Ga's p orbital along the axis of Vzz holds 0.75 electrons, and the two across it 0.89 each on average. These counts move charge from anions to cations, so they compare only between sites with like neighbours, and to about 0.03 electron. In our tests an imbalance of under 0.2 electron followed the gradient poorly.", "At Sc and Rh, a coarser mesh of k-points may change the gradient by up to a quarter, or by 0.04 × 10²¹ V/m² where it is small.", "Where the asymmetry is near 1, Vzz's sign and axis say little."]}, "run_times": {"this_property": ["r²SCAN single point with electric field gradients (5 atoms, 4,800 k-points): 15 s on 16 vCPUs (AMD EPYC).", "r²SCAN single point with electric field gradients (5 atoms, 2,304 k-points): 15 s on 4 vCPUs (AMD EPYC).", "r²SCAN single point (5 atoms, 1,152 k-points): 11 s on 4 vCPUs (AMD EPYC).", "Together these used 5.7 vCPU-minutes."]}}